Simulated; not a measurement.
{"formula": "Ba2YFeO6", "space_group": "Fm-3m", "property": "Bader charges", "method": {"name": "r²SCAN+U (U = 2.5 eV on Fe), with Bader's analysis of the density", "program": "our DFT code", "known_error": "In our tests on over 100 crystals, our DFT code's and VASP's mean charges of an element differed by 0.01 e in the median, and by about 0.3 e at most, in perchlorates, where our DFT code's match a calculation with all the electrons."}, "notes": ["A Bader charge is not an oxidation state: in a salt it's usually smaller, and in an alloy it also counts how the atoms share the space.", "Our own script averages the atoms' charges, and gives any maximum of the density on a bond between two like atoms of a non-metal or metalloid to those atoms.", "The remaining notes are on the crystal's structure and ground state.", "In our tests on oxides, the gap in r²SCAN with a U missed measured ones by 0.5 eV on average, and was about as often too wide as too narrow.", "r²SCAN+U can choose the wrong magnetic order, or give one to a crystal that really has none."], "caution": "The crystal's structure or ground state is in some doubt; see the notes after the results.", "values": {"mean_charges_e": {"Ba": 1.57, "Y": 2.17, "Fe": 2.02, "O": -1.22}, "mean_basin_volumes_Å3": {"Ba": 21.6, "Y": 11.7, "Fe": 6.3, "O": 12.8}}, "structure": {"cell": {"a": 8.201}, "sites": [["Ba", "8c", 0.25, 0.25, 0.25], ["Y", "4a", 0, 0, 0], ["Fe", "4b", 0.5, 0.5, 0.5], ["O", "24e", 0.2708, 0, 0]], "relaxed_in": "r²SCAN+U (U = 2.5 eV on Fe)", "starting_structure": "a calculated one from the Alexandria database"}, "ground_state": {"method": "r²SCAN+U", "program": "our DFT code", "energy_above_hull_meV_per_atom": 13, "magnetic_order": "antiferromagnetic"}, "notes_on_the_results": {"notes": ["The remaining notes are on the crystal's structure and ground state.", "In rougher runs, whose k-points may differ, another magnetic order has nearly the lowest one's energy, and a gap in r²SCAN+U that is about 0.5 eV wider."]}, "run_times": {"this_property": ["Our DFT code, r²SCAN+U single point with Bader charges (20 atoms, 216 k-points, spin-polarised): 35 s on 16 vCPUs (AMD EPYC)."]}}